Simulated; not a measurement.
{"formula": "Cs5IF4", "space_group": "C2/m", "property": "refractive index and optical absorption", "method": {"name": "r²SCAN+rVV10 by independent particles, moved to HSE06's gap, without excitons, local fields, phonons or spin–orbit coupling", "program": "dft", "known_error": "In our tests on 54 crystals with direct gaps over 1.2 eV, it missed the refractive index measured below the gap by 3% on average, while Abbe numbers were about a quarter too high, and absorption near the edge was often only half the measured."}, "notes": ["If p, d or f levels of I form a band edge, spin–orbit coupling mixes them, which can brighten a weak or forbidden transition, though not one that parity forbids, and can shrink the spread between polarisations.", "The onsets rest on HSE06's gap, which is too narrow in such halides, and leave out excitons, which lower a real edge and so take back part of that error. In our tests on five, that gap lay from 1.5 eV under the measured edge of absorption to 0.3 above it.", "The remaining notes are on the crystal's structure and ground state.", "The gap of a halide in r²SCAN+rVV10 is typically 25 to 35% too narrow, by our tests.", "With spin–orbit coupling a gap in r²SCAN+rVV10 is usually too narrow, so it needn't be nearer the real one than the gap without."], "caution": "Some of these results are doubtful; see the notes after them.", "structure": {"cell": {"a": 13.311, "b": 4.364, "c": 12.476, "beta": 117.7}, "sites": [["Cs", "2a", 0, 0, 0], ["Cs", "4i", 0.2041, 0, 0.8388], ["Cs", "4i", 0.3814, 0, 0.6668], ["I", "2c", 0, 0, 0.5], ["F", "4i", 0.1879, 0, 0.2357], ["F", "4i", 0.4074, 0, 0.0943]], "relaxed_in": "r²SCAN+rVV10", "starting_structure": "a calculated one from the Alexandria database"}, "values": {"refractive_index_at_long_wavelengths": 1.61, "electronic_permittivity": 2.61, "refractive_index_at_589_nm": 1.64, "refractive_index_at_589_nm_by_polarisation": {"along b": 1.62, "at 48° from a": 1.63, "at 21° from c": 1.65}, "birefringence_at_long_wavelengths": 0.029, "birefringence_at_589_nm": 0.032, "abbe_number": 42, "onset_of_direct_absorption_at_1_per_μm_eV": 5.42, "onset_above_band_gap_eV": 0.94, "onset_of_direct_absorption_at_10_per_μm_eV": 6.03, "direct_absorption_at_589_nm_per_μm": 0, "efficiency_of_an_ideal_solar_cell_0.5_μm_thick_by_direct_absorption_percent": 0.0}, "ground_state": {"method": "r²SCAN+rVV10", "program": "dft", "energy_above_hull_meV_per_atom": 60, "magnetic_order": "none"}, "notes_on_the_results": {"notes": ["Every transition is moved up by 0.58 eV, which makes the least direct gap 4.50 eV, as in HSE06. That is also its band gap, to within 0.02 eV.", "The transition across r²SCAN+rVV10's least direct gap, at Γ, is weak: its Kane energy 2|p|²/m is 0.24 eV, as a mean over polarisations. The first transition at that point whose mean Kane energy is 1 eV or more lies 1.00 eV higher.", "Direct absorption that is under 1 per μm, but can still matter in a thick piece, begins at the least direct gap of 4.50 eV.", "Some polarisation reaches 1 per μm at 4.86 eV, but from 4.91 to 5.06 eV none does, and only at 5.55 eV do they all. The first polarisation lies along b and the last nearly perpendicular to the ab plane, 90° apart. In between, the strongest absorption falls back to 0.78 per μm, at 5.02 eV.", "Up to 12 eV, the mean ε₂, smoothed by 0.1 eV, has peaks of 1.9 at 7.3 eV, 2.1 at 8.0 eV, 2.0 at 9.4 eV and 1.8 at 10.4 eV.", "Spin–orbit coupling, which is left out, narrows the least direct gap by 0.13 eV, and may move the onsets by as much.", "A weaker band lies below the main absorption, and the onset at 1 per μm may be either's."]}, "run_times": {"this_property": ["HSE06 single point with band energies (10 atoms, 25 k-points, bands at 3 k-points): 14 s on 16 vCPUs (Intel Xeon).", "r²SCAN+rVV10 single point with independent-particle optics (10 atoms, 64 k-points, 101 bands, k·p interpolation between the k-points): 54 s on 4 vCPUs (Intel Xeon).", "r²SCAN+rVV10 single point with independent-particle optics (10 atoms, 64 k-points, 1 k-point for the optics, 27 empty bands): 69 s on 4 vCPUs (Intel Xeon).", "Together these used 12 vCPU-minutes."]}}